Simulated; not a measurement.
{"formula": "La6RhSb2", "space_group": "P-62m", "property": "orbital make-up of the electronic states", "method": {"name": "r²SCAN+rVV10, with Löwdin's projections of the states", "program": "our DFT code", "known_error": "In our tests on 61 crystals, our DFT code and VASP agreed within 0.05 eV on a centre and 1 point on a share nine times in ten, but another choice of orbitals often changes a share by 10 to 60% of itself, and typically moves a centre by 0.1 eV, or by 0.3 for an early metal's d and 0.7 for a metal's p."}, "notes": ["Our DFT code projects the states on free atoms' orbitals, made orthogonal by Löwdin's method, and our own script averages over energy, so counts and shares are approximate.", "A shell's centre is the mean energy of the middle 80% of its filled states, over all its element's atoms, and its marks are the means around their 10% and 90% points. Its count includes its share of the bonds, so a formally empty shell has one too.", "Energies are from the Fermi level, and states are counted down to −12 eV, or −17 for La 5d, Sb 5s and Sb 5p. A shell may have gaps between its marks, so its centre is a mean and needn't be a level. Weight in a distant band can pull a mark far out, and the centre too.", "Densities of states are of both spins, and are converged to about 5%, except beside narrow peaks and in dips. Those at the Fermi level are averaged over about 0.1 eV, so beside a steep edge they take in its tail.", "The rest of the states lies in shells that aren't named, such as most elements' outer s, or in no orbital, as between the atoms. Most metals' empty p shells aren't projected on, so their neighbours' counts and shares take in part of that weight.", "The d shell of La is wide enough to take in part of the neighbours' states, so its weight in the filled states and at the Fermi level can be too high.", "The f shell of La is empty in the free atom, so its count is mixed in from other states, and its weight in the filled states and at the Fermi level depends much on the projection.", "These states are calculated without spin–orbit coupling, which would split Sb 5p.", "The remaining notes are on the crystal's structure and ground state.", "r²SCAN+rVV10 can give a metal moments that are too large, or that the real one lacks, and can choose the wrong order."], "caution": "The crystal's structure or ground state is in some doubt; see the notes after the results.", "values": {"filled_shells": {"La 5d": {"electrons_per_atom": 2.2, "centre_eV": -1.62, "lower_mark_eV": -4.3, "upper_mark_eV": -0.2}, "La 4f": {"electrons_per_atom": 0.1, "centre_eV": -1.42, "lower_mark_eV": -3.0, "upper_mark_eV": -0.2}, "Rh 4d": {"electrons_per_atom": 8.3, "centre_eV": -2.54, "lower_mark_eV": -3.0, "upper_mark_eV": -1.9}, "Sb 5s": {"electrons_per_atom": 1.5, "centre_eV": -9.25, "lower_mark_eV": -9.5, "upper_mark_eV": -8.7}, "Sb 5p": {"electrons_per_atom": 3.6, "centre_eV": -2.58, "lower_mark_eV": -3.4, "upper_mark_eV": -1.4}}, "states_at_the_fermi_level_per_eV_per_atom": 0.91, "mean_states_per_eV_per_atom_in_ranges_from_the_fermi_level": {"−1.5 to 0 eV": 0.71, "−0.3 to 0 eV": 0.9, "0 to 0.3 eV": 0.89, "0 to 1.5 eV": 1.15}, "shares_at_the_fermi_level_percent": {"La 5d": 74, "La 4f": 7, "Rh 4d": 3, "Sb 5p": 3, "the rest": 12}, "states_at_the_fermi_level_per_eV_per_atom_of_its_element": {"La 5d": 1.02, "La 4f": 0.093, "Rh 4d": 0.27, "Sb 5s": 0.017, "Sb 5p": 0.13}}, "structure": {"cell": {"a": 8.734, "c": 4.211}, "sites": [["La", "3f", 0.4131, 0, 0], ["La", "3g", 0.7613, 0, 0.5], ["Rh", "1a", 0, 0, 0], ["Sb", "2d", "1/3", "2/3", 0.5]], "relaxed_in": "r²SCAN+rVV10", "starting_structure": "a calculated one from the Alexandria database"}, "ground_state": {"method": "r²SCAN+rVV10", "program": "our DFT code", "energy_above_hull_meV_per_atom": 42, "magnetic_order": "ferromagnetic", "kind_of_order_is_decided_in_this_method": false}, "notes_on_the_results": {"notes": ["Within 1.5 eV of the Fermi level the density of states, per eV and atom and averaged over about 0.1 eV, is highest (1.66) at the upper end of that range. Within 1.5 eV of the Fermi level it is lowest (0.18) at −1.30 eV.", "The remaining notes are on the crystal's structure and ground state.", "The magnetic order is undecided, since the runs disagree on how the lowest states rank.", "In its magnetic order, a distortion strains the crystal by up to 0.5% and shifts atoms by up to 0.06 Å, which is averaged out in the structure that is given."]}, "run_times": {"this_property": ["Our DFT code, r²SCAN+rVV10 single point with density of states (9 atoms, 225 k-points, 1,296-point k-mesh for the density of states, spin-polarised): 3.1 min on 16 vCPUs (AMD EPYC)."]}}